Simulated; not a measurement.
{"formula": "RuP3O9", "space_group": "C2/c", "property": "magnetic ground state among collinear orders", "method": {"name": "r²SCAN", "program": "dft", "known_error": "On insulators without a U in our tests, it told rightly whether a magnet has a net moment or is an antiferromagnet in 124 of 135, missed measured ordered moments by 0.4 μB on average, and gave an order to 9 of 22 that really have none. Its competing phases and elements may have used one too. Put on one zero, their energies agreed within 0.13 meV per atom in nine of ten, but about one magnetic run in fifty ended in another state."}, "notes": ["The moments are spins alone, and a site's is that within a sphere whose radius is about 0.4 of its atom's shortest bond. That holds only a third to three quarters of a 4d or 5d ion's spin.", "A real form can lie above another if it is made at high pressure or temperature. DFT can also misrank two forms, as r²SCAN puts rutile above anatase, and hcp Co above bcc."], "caution": "Some of these results are doubtful; see the notes after them.", "values": {"magnetic_order": "antiferromagnetic", "kind_of_order_is_decided_in_this_method": true, "net_moment_μB_per_formula_unit": 0.0, "site_moments_μB": {"Ru": [0.62, -0.62]}, "list_of_orders": [{"order": "the ground state's order (spins opposed in all of the Ru–Ru pairs at 5.34 Å, none at 5.72 Å and all at 7.37 Å)", "energy_meV_per_magnetic_atom": -3.2}, {"order": "spins opposed in all of the Ru–Ru pairs at 5.34 Å, half at 5.72 Å and half at 7.37 Å", "energy_meV_per_magnetic_atom": -2.5}, {"order": "spins opposed in all of the Ru–Ru pairs at 5.34 Å, all at 5.72 Å and none at 7.37 Å", "energy_meV_per_magnetic_atom": -1.9}, {"order": "spins opposed in half of the Ru–Ru pairs at 5.34 Å, half at 5.72 Å and all at 7.37 Å", "energy_meV_per_magnetic_atom": -0.9}, {"order": "parallel spins", "energy_meV_per_magnetic_atom": 0}]}, "structure": {"cell": {"a": 13.214, "b": 6.513, "c": 9.399, "beta": 126.77}, "sites": [["Ru", "4c", 0.25, 0.25, 0], ["P", "4e", 0, 0.4512, 0.25], ["P", "8f", 0.1141, 0.0947, 0.1809], ["O", "4a", 0, 0, 0], ["O", "8f", 0.0574, 0.3095, 0.1791], ["O", "8f", 0.0999, 0.4304, 0.9105], ["O", "8f", 0.1358, 0.0244, 0.8333], ["O", "8f", 0.2259, 0.1272, 0.1816]], "relaxed_in": "r²SCAN", "starting_structure": "a calculated one from the Materials Project"}, "ground_state": {"method": "r²SCAN", "program": "dft", "energy_above_hull_meV_per_atom": 16}, "notes_on_the_results": {"notes": ["By their coarse meshes of k-points, the list's energies can be several meV off.", "The crystal lies 16 meV per atom above another structure of this formula, one from the Materials Project in space group P-1.", "Spins are opposed in all of the Ru–Ru pairs at 5.34 Å and in none at 5.72 Å. The spins form alternating (100) layers, 5.3 Å apart.", "This is the lowest state found from nine collinear starts. The list's distances and energies, per Ru, are from rougher runs with fewer k-points, on the structure relaxed from parallel spins. With the full k-points, and relaxed only where that promised a gain, this state lies 3.2 meV per Ru below parallel spins. Relaxing this order promised next to no gain, so its structure is the one to which the parallel start relaxed. The list leaves out further states, from −0.8 up.", "Without a U, the gap in r²SCAN of a compound with moments on an open d shell can be several times too narrow.", "The ground state leaves out spin–orbit coupling, which is strong on Ru, and can change or remove the moments, and with them the order and any gap."]}}